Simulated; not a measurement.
{"formula": "ScTi2GaN", "space_group": "P4/mmm", "property": "orbital make-up of the electronic states", "method": {"name": "r²SCAN, with Löwdin's projections of the states", "program": "our DFT code", "known_error": "In our tests on 61 crystals, our DFT code and VASP agreed within 0.05 eV on a centre and 1 point on a share nine times in ten, but another choice of orbitals often changes a share by 10 to 60% of itself, and typically moves a centre by 0.1 eV, or by 0.3 for an early metal's d and 0.7 for a metal's p."}, "notes": ["Our DFT code projects the states on free atoms' orbitals, made orthogonal by Löwdin's method, and our own script averages over energy, so counts and shares are approximate.", "A shell's centre is the mean energy of the middle 80% of its filled states, over all its element's atoms, and its marks are the means around their 10% and 90% points. Its count includes its share of the bonds, so a formally empty shell has one too.", "What a shell has below the lowest energy that is counted, as in the 2s bands of N, O and F, is left out, so its count can be short.", "Energies are from the Fermi level, and states are counted down to −12 eV, or −17 for Ga 4s. A shell may have gaps between its marks, so its centre is a mean and needn't be a level. Weight in a distant band can pull a mark far out, and the centre too.", "Densities of states are of both spins, and are converged to about 5%, except beside narrow peaks and in dips. Those at the Fermi level are averaged over about 0.1 eV, so beside a steep edge they take in its tail.", "The rest of the states lies in shells that aren't named, such as most elements' outer s, or in no orbital, as between the atoms. Most metals' empty p shells aren't projected on, so their neighbours' counts and shares take in part of that weight.", "The d shell of Sc is wide enough to take in part of the neighbours' states, so its weight in the filled states and at the Fermi level can be too high."], "caution": "The crystal's structure or ground state is in some doubt; see the notes after the results.", "structure": {"cell": {"a": 4.105, "c": 4.357}, "sites": [["Sc", "1a", 0, 0, 0], ["Ti", "2e", 0, 0.5, 0.5], ["Ga", "1c", 0.5, 0.5, 0], ["N", "1b", 0, 0, 0.5]], "relaxed_in": "r²SCAN", "starting_structure": "a calculated one from the Alexandria database"}, "values": {"filled_shells": {"Sc 3d": {"electrons_per_atom": 1.9, "centre_eV": -2.51, "lower_mark_eV": -6.2, "upper_mark_eV": -0.3}, "Ti 3d": {"electrons_per_atom": 2.8, "centre_eV": -2.07, "lower_mark_eV": -5.8, "upper_mark_eV": -0.2}, "Ga 4s": {"electrons_per_atom": 1.2, "centre_eV": -7.1, "lower_mark_eV": -7.9, "upper_mark_eV": -5.2}, "Ga 4p": {"electrons_per_atom": 2.7, "centre_eV": -2.48, "lower_mark_eV": -4.4, "upper_mark_eV": -1.7}, "N 2p": {"electrons_per_atom": 4.2, "centre_eV": -5.31, "lower_mark_eV": -6.6, "upper_mark_eV": -4.1}}, "states_at_the_fermi_level_per_eV_per_atom": 0.65, "mean_states_per_eV_per_atom_in_ranges_from_the_fermi_level": {"−1.5 to 0 eV": 0.41, "−0.3 to 0 eV": 0.6, "0 to 0.3 eV": 0.77, "0 to 1.5 eV": 0.92}, "shares_at_the_fermi_level_percent": {"Ti 3d": 72, "Sc 3d": 18, "Ga 4p": 3, "N 2p": 1, "the rest": 5}, "states_at_the_fermi_level_per_eV_per_atom_of_its_element": {"Sc 3d": 0.59, "Ti 3d": 1.17, "Ga 4s": 0.007, "Ga 4p": 0.082, "N 2p": 0.049}}, "ground_state": {"method": "r²SCAN", "program": "our DFT code", "energy_above_hull_meV_per_atom": 103, "magnetic_order": "ferrimagnetic", "kind_of_order_is_decided_in_this_method": false}, "notes_on_the_results": {"notes": ["Within 1.5 eV of the Fermi level the density of states, per eV and atom and averaged over about 0.1 eV, is highest (1.21) at +0.80 eV. Within 1.5 eV of the Fermi level it is lowest (0.18) at −1.30 eV.", "The remaining notes are on the crystal's structure and ground state.", "The magnetic order is undecided, since the lowest states are too close to rank with confidence. DFT often gives a metal weak moments that the real one lacks, so this one's may not be real.", "In its magnetic order, a distortion strains the crystal by up to 0.5%, which is averaged out in the structure that is given."]}, "run_times": {"this_property": ["Our DFT code, r²SCAN single point with density of states (10 atoms, 324 k-points, 1,936-point k-mesh for the density of states, spin-polarised): 45 s on 16 vCPUs (AMD EPYC)."]}}